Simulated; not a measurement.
{"formula": "Mg5RhAg", "space_group": "P4/mmm", "property": "Bader charges", "method": {"name": "r²SCAN, with Bader's analysis of the density", "program": "our DFT code", "known_error": "In our tests on over 100 crystals, our DFT code's and VASP's mean charges of an element differed by 0.01 e in the median, and by about 0.3 e at most, in perchlorates, where our DFT code's match a calculation with all the electrons."}, "notes": ["A Bader charge is not an oxidation state: in a salt it's usually smaller, and in an alloy it also counts how the atoms share the space.", "Our own script averages the atoms' charges, and gives any maximum of the density on a bond between two like atoms of a non-metal or metalloid to those atoms.", "Electrons between the atoms, as in an electride, count as an atom's unless the density has a maximum there."], "structure": {"cell": {"a": 4.593, "c": 6.512}, "sites": [["Mg", "1a", 0, 0, 0], ["Mg", "4i", 0, 0.5, 0.2841], ["Rh", "1b", 0, 0, 0.5], ["Ag", "1c", 0.5, 0.5, 0]], "relaxed_in": "r²SCAN", "starting_structure": "a calculated one from the Alexandria database"}, "values": {"mean_charges_e": {"Mg": 1.43, "Rh": -4.59, "Ag": -2.56}, "mean_basin_volumes_Å3": {"Mg": 7.7, "Rh": 56.0, "Ag": 42.9}}, "ground_state": {"method": "r²SCAN", "program": "our DFT code", "energy_above_hull_meV_per_atom": 64, "magnetic_order": "none"}, "run_times": {"this_property": ["Our DFT code, r²SCAN single point with Bader charges (7 atoms, 640 k-points): 18 s on 4 vCPUs (AMD EPYC)."]}}